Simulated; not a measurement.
{"formula": "MnSb2O6Se", "space_group": "C2/c", "property": "altermagnetism and spin splitting", "method": {"name": "r²SCAN+U (U = 1.7 eV on Mn)", "program": "dft", "known_error": "Its classing of a given order agreed with a second analysis for all 137 antiferromagnets in our tests, so it is as sure as the calculated order and structure."}, "notes": ["These values belong to the calculated collinear order, which may well not be the real one, and another order would have others.", "In the calculated order, spins are opposed in all of the Mn–Mn pairs at 5.52 Å and in none at 5.97 Å. The real crystal's pattern can be another.", "The values leave out spin–orbit coupling.", "The remaining notes are on the crystal's structure and ground state.", "In our tests on oxides, the gap in r²SCAN with a U missed measured ones by 0.5 eV on average, and was about as often too wide as too narrow.", "r²SCAN+U can choose the wrong magnetic order, or give one to a crystal that really has none."], "values": {"is_altermagnet": false, "largest_spin_moment_within_a_sphere_μB": 4.11, "best_other_order_less_best_altermagnet_meV_per_magnetic_atom": -1.2}, "structure": {"cell": {"a": 9.287, "b": 5.969, "c": 11.219, "beta": 103.62}, "sites": [["Mn", "4c", 0.25, 0.25, 0], ["Sb", "8f", 0.1182, 0.2223, 0.5728], ["O", "8f", 0.0607, 0.1494, 0.0775], ["O", "8f", 0.1423, 0.021, 0.8093], ["O", "8f", 0.194, 0.428, 0.4457], ["Se", "4e", 0, 0.1517, 0.25]], "relaxed_in": "r²SCAN+U (U = 1.7 eV on Mn)", "starting_structure": "a calculated one from the Open Quantum Materials Database"}, "ground_state": {"method": "r²SCAN+U", "program": "dft", "energy_above_hull_meV_per_atom": 284, "magnetic_order": "antiferromagnetic"}, "notes_on_the_results": {"notes": ["It isn't an altermagnet, since a translation takes one spin's atoms to the other's, which makes the two spins' bands the same at every k-point. Of the orders that were searched, the best altermagnet lies 1.2 meV per Mn higher. That compares the best order of each sort on the structure and k-points of the search's rougher runs, and so leaves out what each gains by relaxing."]}}